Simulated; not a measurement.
{"formula": "MgGa6Al5", "space_group": "C2/m", "property": "orbital make-up of the electronic states", "method": {"name": "r²SCAN, with Löwdin's projections of the states", "program": "our DFT code", "known_error": "In our tests on 61 crystals, our DFT code and VASP agreed within 0.05 eV on a centre and 1 point on a share nine times in ten, but another choice of orbitals often changes a share by 10 to 60% of itself, and typically moves a centre by 0.1 eV, or by 0.3 for an early metal's d and 0.7 for a metal's p."}, "notes": ["Our DFT code projects the states on free atoms' orbitals, made orthogonal by Löwdin's method, and our own script averages over energy, so counts and shares are approximate.", "A shell's centre is the mean energy of the middle 80% of its filled states, over all its element's atoms, and its marks are the means around their 10% and 90% points. Its count includes its share of the bonds, so a formally empty shell has one too.", "Energies are from the Fermi level, and states are counted down to −17 eV. A shell may have gaps between its marks, so its centre is a mean and needn't be a level. Weight in a distant band can pull a mark far out, and the centre too.", "Densities of states are of both spins, and are converged to about 5%, except beside narrow peaks and in dips. Those at the Fermi level are averaged over about 0.1 eV, so beside a steep edge they take in its tail.", "The rest of the states lies in shells that aren't named, such as most elements' outer s, or in no orbital, as between the atoms. Most metals' empty p shells aren't projected on, so their neighbours' counts and shares take in part of that weight."], "values": {"filled_shells": {"Ga 4s": {"electrons_per_atom": 1.2, "centre_eV": -5.59, "lower_mark_eV": -10.4, "upper_mark_eV": -1.1}, "Ga 4p": {"electrons_per_atom": 2.0, "centre_eV": -4.37, "lower_mark_eV": -9.2, "upper_mark_eV": -0.8}, "Al 3p": {"electrons_per_atom": 2.0, "centre_eV": -4.61, "lower_mark_eV": -9.5, "upper_mark_eV": -0.9}}, "states_at_the_fermi_level_per_eV_per_atom": 0.36, "mean_states_per_eV_per_atom_in_ranges_from_the_fermi_level": {"−1.5 to 0 eV": 0.34, "−0.3 to 0 eV": 0.35, "0 to 0.3 eV": 0.36, "0 to 1.5 eV": 0.38}, "shares_at_the_fermi_level_percent": {"Ga 4p": 34, "Al 3p": 27, "Ga 4s": 16, "the rest": 23}, "states_at_the_fermi_level_per_eV_per_atom_of_its_element": {"Ga 4s": 0.11, "Ga 4p": 0.24, "Al 3p": 0.23}}, "structure": {"cell": {"a": 9.382, "b": 8.722, "c": 5.038, "beta": 99.82}, "sites": [["Mg", "2a", 0, 0, 0], ["Ga", "4i", 0.2498, 0, 0.745], ["Ga", "8j", 0.2506, 0.1683, 0.2519], ["Al", "2d", 0, 0.5, 0.5], ["Al", "4g", 0, 0.3381, 0], ["Al", "4h", 0, 0.1718, 0.5]], "relaxed_in": "r²SCAN", "starting_structure": "a calculated one from the Alexandria database"}, "ground_state": {"method": "r²SCAN", "program": "our DFT code", "energy_above_hull_meV_per_atom": 105, "magnetic_order": "none"}, "notes_on_the_results": {"notes": ["Within 1.5 eV of the Fermi level the density of states, per eV and atom and averaged over about 0.1 eV, is highest (0.41) at +0.65 eV. Within 1.5 eV of the Fermi level it is lowest (0.30) at the lower end of that range."]}, "run_times": {"this_property": ["Our DFT code, r²SCAN single point with density of states (12 atoms, 252 k-points, 1,573-point k-mesh for the density of states): 30 s on 16 vCPUs (AMD EPYC)."]}}